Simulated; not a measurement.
{"formula": "Hf6RuIr5", "space_group": "P2/m", "property": "Mössbauer parameters", "of": {"nucleus": "193Ir"}, "method": {"name": "r²SCAN", "program": "dft", "known_error": "These runs use's own PAW data, which differ from the ground state's."}, "notes": ["Spin–orbit coupling is left out, which can move the gradients at and beside Hf and Ir. In our tests it moved some heavy elements' by next to nothing, and Bi's in Bi₂Se₃ by over half.", "Where the asymmetry is near 1, the signs and Vzz's axis say little."], "structure": {"cell": {"a": 4.732, "b": 6.201, "c": 7.32, "beta": 104.92}, "sites": [["Hf", "2i", 0, 0.2502, 0], ["Hf", "4o", 0.3587, 0.2499, 0.6626], ["Ru", "1d", 0.5, 0, 0], ["Ir", "1e", 0.5, 0.5, 0], ["Ir", "2m", 0.1183, 0, 0.317], ["Ir", "2n", 0.1148, 0.5, 0.3179]], "relaxed_in": "r²SCAN", "starting_structure": "a calculated one from the Alexandria database"}, "values": {"sites": {"Ir1": {"isomer_shift_mm_per_s": 1.16, "quadrupole_splitting_mm_per_s": -2.3, "Vzz_1e21_V_per_m2": -13.1, "asymmetry": 0.92, "Vzz_axis": "along b (towards a neighbouring Ru)"}, "Ir2": {"isomer_shift_mm_per_s": 1.18, "quadrupole_splitting_mm_per_s": -2.83, "Vzz_1e21_V_per_m2": -18.3, "asymmetry": 0.06, "Vzz_axis": "at 61° to its shortest bond (to Hf)"}, "Ir3": {"isomer_shift_mm_per_s": 1.23, "quadrupole_splitting_mm_per_s": -1.96, "Vzz_1e21_V_per_m2": -12.6, "asymmetry": 0.15, "Vzz_axis": "at 59° to its shortest bond (to Hf)"}}, "mean_isomer_shift_mm_per_s": 1.2}, "ground_state": {"method": "r²SCAN", "program": "dft", "energy_above_hull_meV_per_atom": 73, "magnetic_order": "none"}, "notes_on_the_results": {"notes": ["The parameters are for atoms at rest. Velocities are for the γ ray of 73 keV. The splitting has the sign of eQVzz, for the ground level's tabulated quadrupole moment Q of +751 mb (Stone, IAEA, INDC(NDS)-0833, 2021). A site's number counts its element's sites in the structure's order.", "By Löwdin's projections in the DFT code, Ir1's d orbitals hold 7.96 electrons, and dxy + dx²−y² − (dxz + dyz)/2 − dz² is +0.02, with z along the axis of Vzz; Ir2's d orbitals hold 7.97 electrons, and dxy + dx²−y² − (dxz + dyz)/2 − dz² is −0.10, with z along the axis of Vzz; Ir3's d orbitals hold 8.00 electrons, and dxy + dx²−y² − (dxz + dyz)/2 − dz² is −0.07, with z along the axis of Vzz. These counts move charge from anions to cations, so they compare only between sites with like neighbours, and to about 0.03 electron. A positive imbalance makes Vzz more positive, but uneven p orbitals, which aren't counted, often outweigh it.", "The isomer shift is against Ir metal, from the density at the nucleus by a straight line that is fitted to the measured shifts of 7 sites. So few sites make the known error itself unsure, and five of them are complex ions, which we calculated in salts of our own choice."]}, "run_times": {"this_property": ["r²SCAN single point with electric field gradients (12 atoms, 924 k-points): 65 s on 16 vCPUs (Intel Xeon).", "r²SCAN single point with electric field gradients on a coarser k-mesh as a check (12 atoms, 420 k-points): 2.8 min on 4 vCPUs (Intel Xeon).", "r²SCAN single point (12 atoms, 420 k-points): 71 s on 16 vCPUs (Intel Xeon).", "Together these used 47 vCPU-minutes."]}}